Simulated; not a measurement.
{"formula": "Fe5RhAl6", "space_group": "Cmmm", "property": "orbital make-up of the electronic states", "method": {"name": "r²SCAN, with Löwdin's projections of the states", "program": "our DFT code", "known_error": "In our tests on 61 crystals, our DFT code and VASP agreed within 0.05 eV on a centre and 1 point on a share nine times in ten, but another choice of orbitals often changes a share by 10 to 60% of itself, and typically moves a centre by 0.1 eV, or by 0.3 for an early metal's d and 0.7 for a metal's p."}, "notes": ["Our DFT code projects the states on free atoms' orbitals, made orthogonal by Löwdin's method, and our own script averages over energy, so counts and shares are approximate.", "A shell's centre is the mean energy of the middle 80% of its filled states, over all its element's atoms, and its marks are the means around their 10% and 90% points. Its count includes its share of the bonds, so a formally empty shell has one too.", "Energies are from the Fermi level, and states are counted down to −12 eV, or −17 for Al 3p. A shell may have gaps between its marks, so its centre is a mean and needn't be a level. Weight in a distant band can pull a mark far out, and the centre too.", "Densities of states are of both spins, and are converged to about 5%, except beside narrow peaks and in dips. Those at the Fermi level are averaged over about 0.1 eV, so beside a steep edge they take in its tail.", "The rest of the states lies in shells that aren't named, such as most elements' outer s, or in no orbital, as between the atoms. Most metals' empty p shells aren't projected on, so their neighbours' counts and shares take in part of that weight.", "The remaining notes are on the crystal's structure and ground state.", "r²SCAN puts the magnetic metals Cr, Fe and Co too low in energy beside many of their compounds, so one that has been made can seem unstable, most of all where that element is among its competing phases.", "r²SCAN can give a metal moments that are too large, or that the real one lacks, and can choose the wrong order."], "structure": {"cell": {"a": 3.93, "b": 11.793, "c": 6.568}, "sites": [["Fe", "2a", 0, 0, 0], ["Fe", "4i", 0, 0.3349, 0], ["Fe", "4j", 0, 0.3315, 0.5], ["Rh", "2d", 0, 0, 0.5], ["Al", "4l", 0, 0.5, 0.2516], ["Al", "8n", 0, 0.1683, 0.249]], "relaxed_in": "r²SCAN", "starting_structure": "a calculated one from the Alexandria database"}, "values": {"filled_shells": {"Fe 3d": {"electrons_per_atom": 6.9, "centre_eV": -2.32, "lower_mark_eV": -4.3, "upper_mark_eV": -0.7}, "Rh 4d": {"electrons_per_atom": 8.5, "centre_eV": -3.38, "lower_mark_eV": -5.6, "upper_mark_eV": -1.4}, "Al 3p": {"electrons_per_atom": 2.3, "centre_eV": -4.19, "lower_mark_eV": -8.0, "upper_mark_eV": -1.3}}, "states_at_the_fermi_level_per_eV_per_atom": 0.28, "mean_states_per_eV_per_atom_in_ranges_from_the_fermi_level": {"−1.5 to 0 eV": 0.79, "−0.3 to 0 eV": 0.29, "0 to 0.3 eV": 0.24, "0 to 1.5 eV": 0.55}, "shares_at_the_fermi_level_percent": {"Fe 3d": 68, "Al 3p": 18, "Rh 4d": 5, "the rest": 9}, "states_at_the_fermi_level_per_eV_per_atom_of_its_element": {"Fe 3d": 0.45, "Rh 4d": 0.17, "Al 3p": 0.099}}, "ground_state": {"method": "r²SCAN", "program": "our DFT code", "energy_above_hull_meV_per_atom": 35, "magnetic_order": "antiferromagnetic"}, "notes_on_the_results": {"notes": ["Within 1.5 eV of the Fermi level the density of states, per eV and atom and averaged over about 0.1 eV, is highest (1.15) at −1.20 eV. Within 1.5 eV of the Fermi level it is lowest (0.22) at +0.15 eV."]}, "run_times": {"this_property": ["Our DFT code, r²SCAN single point with density of states (24 atoms, 162 k-points, 1,020-point k-mesh for the density of states, spin-polarised): 89 s on 16 vCPUs (AMD EPYC)."]}}